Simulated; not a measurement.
{"material": "amorphous Ta₆₅Al₂₇Hf₈ oxide", "nominal_atomic_percent": {"Al": 8.46, "Hf": 2.51, "O": 68.65, "Ta": 20.38}, "how_its_cells_were_made": "The learned potential PET-MAD-S 1.6 cooled 6 melts of about 100 atoms (starting temperature 3900 to 4400 K) at 87 to 96 K/ps, with its pressure corrected to DFT's, to 45% of their starting temperature, and then to 300 K in a few ps. VASP, in r²SCAN+rVV10 without spin, then relaxed each glass's atoms and volume at 0 K. Springs kept the hot anions from pairing. So fast a quench leaves more disorder than a real glass has, and the composition may really crystallise or unmix.", "cell": "Number 4 of 6. One cell's values scatter about the glass's.", "atoms_in_the_cell": {"Al": 9, "Hf": 2, "O": 70, "Ta": 21}, "structure": {"method": "A learned potential's quench, last relaxed in r²SCAN+rVV10 by our DFT code.", "cubic_cell_side_angstrom": 11.059, "positions_angstrom": {"Al": [[2.81, 3.61, 5.36], [0.21, 1.03, 9.14], [7.26, 10.98, 1.01], [6.05, 9.95, 5.17], [9.56, 8.88, 6.57], [3.63, 8.22, 5.53], [3.74, 0.21, 5.94], [9.8, 7.7, 3.91], [5.85, 1.21, 7.57]], "Hf": [[6.91, 1.7, 4.52], [0.04, 8.68, 1.12]], "O": [[7.86, 9.99, 10.74], [6.63, 9.63, 1.98], [1.25, 5.3, 4.06], [6.94, 5.81, 4.55], [8.47, 3.59, 8.47], [6.05, 1.12, 0.46], [3.3, 8.7, 7.25], [6.6, 7.11, 0.7], [5.58, 0.63, 5.76], [10.74, 4.65, 9.62], [5.04, 4.86, 10.36], [0.79, 1.91, 10.56], [3.98, 4.28, 4.21], [2.76, 4.36, 6.97], [2.68, 7.56, 4.23], [5.6, 2.49, 8.84], [6.09, 8.44, 9.4], [10.96, 0.41, 4.74], [2.15, 4.45, 9.98], [0.68, 5.98, 1.07], [7.55, 10.75, 4.48], [9.07, 10.51, 7.1], [10.58, 1.42, 2.31], [8.98, 4.02, 5.75], [8.81, 8.68, 8.83], [1.21, 10.5, 0.79], [8.93, 1.81, 4.21], [8.17, 6.06, 9.85], [9.82, 3.69, 0.71], [6.72, 5.48, 7.28], [8.2, 0.89, 2.11], [6.17, 3.48, 5.29], [0.94, 10.55, 8.85], [2.07, 8.25, 1.69], [10.01, 4.03, 3.37], [4.07, 10.35, 1.07], [2.04, 10.78, 6.27], [5.43, 4.24, 1.71], [6.41, 8.37, 4.4], [7.33, 1.91, 6.81], [1.24, 8.43, 10.3], [0.12, 7.63, 2.88], [5.99, 9.02, 6.75], [0.12, 8.55, 7.2], [7.42, 3.42, 10.99], [1.42, 3.24, 1.6], [6.55, 10.95, 8.57], [1.8, 6.8, 8.33], [9.94, 9.9, 2.24], [9.54, 0.83, 9.51], [3.15, 5.73, 1.72], [3.93, 2.39, 0.38], [5.36, 6.48, 2.76], [0.11, 4.87, 6.98], [8.48, 7.4, 2.82], [3.4, 9.55, 9.48], [1.06, 3.11, 5.14], [4.32, 0.21, 7.71], [10.12, 6.43, 5.02], [5.39, 1.37, 3.18], [4.71, 6.91, 5.91], [9.44, 7.93, 0.3], [4.06, 7.61, 0.14], [4.23, 9.82, 4.95], [3.06, 1.84, 5.6], [8.26, 7.72, 6.42], [0.44, 1.82, 7.58], [7.31, 3.38, 3.04], [2.62, 1.1, 2.42], [9.69, 9.22, 4.77]], "Ta": [[9.03, 2.82, 2.41], [7.53, 3.83, 6.78], [4.8, 5.98, 0.84], [9.42, 10.95, 3.72], [5.71, 4.61, 3.61], [8.42, 10.59, 8.83], [1.86, 6.62, 2.88], [0.78, 4.36, 0.25], [10.74, 4.72, 5.11], [1.53, 5.02, 8.21], [6.58, 6.96, 6.04], [6.76, 7.9, 2.6], [4.98, 9.49, 8.31], [8.87, 4.36, 10.07], [1.07, 1.28, 5.92], [1.55, 8.87, 8.33], [2.91, 9.1, 0.22], [5.58, 3.03, 10.61], [1.07, 1.32, 1.31], [4.37, 1.06, 1.67], [7.87, 7.92, 10.35]]}}, "density": {"method": "The volume that VASP's r²SCAN+rVV10 gave after the learned potential's quench.", "known_error": "It was 4% from the measured density (root mean square) in 45 oxide glasses and dense films.", "g_per_cm3": 6.78}, "thermal_conductivity": {"method": "Calculated by the harmonic theory of Allen and Feldman, in r²SCAN+rVV10 without spin, by our plane-wave PAW DFT code. That relaxed the cell's atoms again at its volume, to 0.003 eV/Å, and found its force constants by perturbation theory, at 500 eV and Γ. They were interpolated to 4×4×4 wavevectors, with the long-ranged forces of the Born charges. A mode's diffusivity sums its couplings to the others by the heat flux, and we gave that sum's delta function a Gaussian's standard deviation of 1.2 meV, which is four spacings of the lower half of the modes. The modes have Bose–Einstein statistics, and the structure is frozen at every temperature. Anharmonicity, the long free paths of sound waves, any electrons' heat and a film's interfaces are left out.", "known_error": "It usually reads low, and it failed its check on films. For about 55 bulk oxide glasses at room temperature, it gave a median 0.8 of the measured value, and 0.65 to 1.1 for eight in ten. About a quarter of those were measured as diffusivities, which we multiplied by our own heat capacities. For 19 oxide and nitride films the median was 0.8 too, but that range was 0.5 to 1.6, and it predicted the changes between one laboratory's films no better than assuming none. In–Zn and In–Ga–Zn oxides read 0.45 to 0.75, and no oxide of Hf or Zr could be checked. Other temperatures are nearly unchecked, and the cold values can be much lower still, as Si₃N₄'s was at 100 K.", "at_300_k_w_per_m_k": 0.689, "along_x_y_and_z_at_300_k_w_per_m_k": [0.673, 0.704, 0.69], "by_temperature_w_per_m_k": {"100 K": 0.335, "150 K": 0.463, "200 K": 0.559, "250 K": 0.632, "300 K": 0.689, "400 K": 0.765, "500 K": 0.811, "600 K": 0.84}}, "dielectric_response": {"method": "Perturbation theory in r²SCAN+rVV10 by our DFT code, on a shifted 2×2×2 mesh, with the ions' part from the harmonic modes at Γ. One soft mode can dominate that part in a cell.", "known_error": "These weren't themselves checked against measurements. In 356 oxide cells both constants were a median 2% above those of a method in VASP, whose static constant erred by about 25% against measured oxides. That one was 1.6 to 1.8 times too high for five of nine films with much La or Zr, and only 0.4 to 0.6 of the four highest measured constants, those of Nb₂O₅, SrTa₂O₆, LaLuO₃ and a bismuth borate.", "electronic_dielectric_constant": 3.89, "static_dielectric_constant": 14.1, "mean_born_charges_e": {"Al": 3.27, "Hf": 5.19, "O": -2.31, "Ta": 5.79}}, "run_times": ["r²SCAN+rVV10 relaxation, perturbation theory with a field and Allen–Feldman sums in our DFT code (102 atoms): 611 s on 16 vCPUs (AMD EPYC)."]}